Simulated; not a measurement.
{"formula": "MgIn", "space_group": "C2/m", "property": "optical response and colour of a metal", "method": {"name": "r²SCAN", "program": "dft", "known_error": "In our tests on 21 metals, its reflectance near 633 nm missed the measured one by 4 percentage points in the median, but by 19 to 28 in copper, TiN and AuAl₂, and in an earlier test by 38 in VN."}, "notes": ["The spectrum is that of independent particles, without local fields or spin–orbit coupling. The free electrons' damping isn't calculated, but taken as 0.1 eV. The transitions between bands are smeared by 0.1 eV, and their lifetimes, which would smooth peaks and dips, are left out.", "A reflectance is a flat surface's at normal incidence, and the colour is that of its mirror reflection in daylight. They and ε are means over polarisations. The film is free-standing and has that mean ε, and the sunlight is AM1.5G. The sphere is far smaller than the wavelength, and a value for a range is a mean over photon energy.", "The lowest plasmon is taken as the first energy at which ε₁ rises through zero with an ε₂ under 2, or under 5 if that zero is sharp. The strongest peak of energy loss can lie far higher. Over 8 eV ε₁ often grazes zero, so the plasmon can be many eV wide, and another zero could have counted. Its energy hasn't been tested against measurement."], "caution": "The crystal's structure or ground state is in some doubt; see the notes after the results.", "values": {"unscreened_plasma_energy_of_free_electrons_eV": 8.64, "least_unscreened_plasma_energy_over_polarisations_eV": 7.42, "polarisation_of_plasmon_and_onset": "in the direction in which the crystal conducts best", "lowest_plasmon_eV": 11.37, "interband_onset_eV": null, "reflectance_percent": {"450 nm": 87, "550 nm": 86, "633 nm": 84, "650 nm": 84}, "permittivity_at_633_nm": {"ε1": -35, "ε2": 25}, "interband_ε2": {"0.5 eV": 110, "0.75 eV": 41, "1 eV": 33, "1.25 eV": 28, "1.5 eV": 36, "2 eV": 22, "3 eV": 5.6, "5 eV": 0.97}, "plasmonic_quality_−ε1/ε2_at_633_nm": 1.4, "colour_CIELAB": {"L*": 94, "a*": -1, "b*": -1, "C*": 1}, "sunlight_absorbed_by_an_opaque_piece_percent": 15, "daylight_through_a_10_nm_film_percent": 14, "width_of_hyperbolic_range_eV": 0.0, "absorption_of_a_small_sphere_in_water_um2_per_um3": {"400 to 700 nm": 5.1, "700 to 1350 nm": 2.0}, "mean_interband_ε2_from_800_to_2500_nm": 42}, "structure": {"cell": {"a": 11.5, "b": 3.32, "c": 5.223, "beta": 111.44}, "sites": [["Mg", "4i", 0.1245, 0, 0.2921], ["In", "4i", 0.3768, 0, 0.21]], "relaxed_in": "r²SCAN", "starting_structure": "a calculated one from the Alexandria database"}, "ground_state": {"method": "r²SCAN", "program": "dft", "energy_above_hull_meV_per_atom": 31, "magnetic_order": "none"}, "notes_on_the_results": {"notes": ["The free electrons' plasma energy is 8.64 eV (9.3 at 50° from a, 9.0 along b and 7.4 at 28° from c). The plasmon is given for light polarised in the direction in which the crystal conducts best. With the transitions between bands, the lowest plasmon lies at 11.37 eV, where that polarisation's ε₁ rises through zero and ε₂, with the free electrons' part, is 0.09.", "Up to 8 eV, the mean ε₂ of the transitions between bands has a local peak of 38 at 1.6 eV. For light polarised in the direction in which the crystal conducts best, the ε₂ of the transitions between bands is already over 1 at 0.3 eV, the lowest energy that is looked at, so no onset is given. But it falls under 1 higher up. Counting only energies below 5 eV, it stays there longest from 4.69 eV, and that stretch lasts up to 18 eV, as far as is looked. A clear window, in which it stays under 1 just above the plasmon, is looked for only where the plasmon lies under 5 eV.", "At 633 nm, depending on the polarisation, the reflectance runs from 78 to 87%, a contrast of 8 points by the unrounded values.", "Between 0.5 and 5 eV, a small sphere of it in water absorbs with its most prominent peak at 1.28 eV, where its cross-section for each volume is 2.6 μm² per μm³ and ε is −3.7 + 24i for the polarisation that absorbs most. By 5 eV that cross-section has risen further, to 109. The sphere's plasmon needs ε₁ near −3.5 and a small ε₂.", "From 1.31 eV to 1.55 eV, ε₁ is negative for one polarisation and positive for another. But to count as hyperbolic it has to be larger in size than ε₂ in both, and no such range is 0.05 eV wide. Within that stretch it comes nearest at 1.40 eV, where ε is −61 + 30i along b and 14 + 36i at 24° from c.", "The remaining notes are on the crystal's structure and ground state.", "The crystal lies 31 meV per atom above another structure of this formula, a measured one (COD 1538230) in space group P4/mmm."]}, "run_times": {"this_property": ["r²SCAN single point with independent-particle optics (4 atoms, 648 k-points, 324-point k-mesh for the optics, 52 bands, k·p interpolation between the k-points): 60 s on 4 vCPUs (Intel Xeon)."]}}